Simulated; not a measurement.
{"step": "Ni(iPr-amd)2* → Ni(CH3CH(CH3)NC(CH3)NC(CH3)CH3)(iPr-amd)* + H*", "covered_by": "H*, 14 in the cell, or 8.5 a nm²", "abbreviations": {"iPr-amd": "N,N'-diisopropylacetamidinate, C8H17N2"}, "face": "NiAl(110)", "about": "Part of a network of reactions for the thermal atomic layer deposition of NiAl on itself. The slab was cut from the crystal at rev-vdW-DF2's lattice (a = 2.881 Å), and is 6.2 Å thick, with its lowest 50% of atoms held and Al and Ni outermost. In rev-vdW-DF2 it had the lowest surface energy of 8 endings of 5 low-index faces that aren't polar, each in its smallest cell, at chemical potentials midway between those of the film's equilibria with its two neighbouring solids. In rev-vdW-DF2's tests of this slab with Cl, CO and an adatom, a finer k-mesh than the energies' moved an energy of adsorption by up to 0.02 eV (1.2%), a wider cell (where the site was the same) by 0.01 eV (1.1%), and more held layers by 0.04 eV (2.9%), where the percentages are of those energies' mean size.", "method": "Plane-wave PAW DFT in our DFT code. rev-vdW-DF2 made the structures and vibrations, from starts that learned potentials proposed, and r²SCAN+rVV10, optB88-vdW and RPBE are single points on those structures. optB88-vdW is close kin to rev-vdW-DF2, so their agreement shows little. RPBE has no dispersion, so it binds large fragments too weakly, to the slab and to each other. A star marks what is adsorbed. Energies are electronic, with no zero-point energy unless they say so. PET-MAD ran with D3 dispersion. The slab is Al56Ni56, with its lowest 56 atoms held, in a cell of 1.64 nm² by 25 Å, with a dipole correction. Its k-mesh is 2×2 shifted for structures and 3×3 for energies, which are extrapolated from a Gaussian smearing of 0.2 eV. Each energy had a search for lower electronic states. rev-vdW-DF2's also tested for a magnet, and the other methods have spin only where it found one. In a bond or a structure the slab's atoms are marked (s) and the layer's (l), and z is from the slab's highest atom under the layer alone. Atoms count as bonded within 1.22 times the sum of their covalent radii plus 0.1 Å, and hollows of different stacking aren't told apart. Wavenumbers are with the slab held still, so by the reduced mass the stretch of a bond to one of its atoms is too low, by up to about half where that atom is much the lighter. The layer is held still too, so the stretch of a heavy atom's bond to one of its light atoms can be several times too low. The layer's copies are spectators, and whatever the equation names is added to them. Every structure has that same count, which stay whole on the slab but are arranged anew, and its energy is taken against the layer alone, as its own search arranged it, which needn't be the lowest way. What is added can squeeze the spectators into the rest of a small cell, which can cost more than on a wide face at this coverage. Only a metal atom that is added, bare or in a complex, may bond to spectators, and not if one of its ligands is their like. Any other bond to one counts as another species, and so as another step. Whether such a layer would form, or last at a process's temperature, isn't tested here. Each reactant and product is at its lowest found, in a cell of its own with the whole layer. But Ni(iPr-amd)2* was sought by landing the free molecule, so a lower form may lie behind a barrier. A path may pass through such a form, and the values still count from the given one.", "the_layer_alone_in_rev-vdW-DF2": {"copies_by_their_bonds": {"H to 1 Al and 2 Ni": 14}}, "search": "The learned potential PET-MAD began 18 scans and 40 guesses with the bonds half made, tried tops in 64 further arrangements of the spectators, and refined the lowest. A further search put DFT's top on the clean face among the spectators. Another search began from a low pose of Ni(iPr-amd)2* that DFT had relaxed, and DFT also tried pulling that apart. DFT tried only the lowest few paths, and a lower one may exist. Moves between sites, of the spectators too, are taken to be faster than the step.", "known_errors": ["Against 15 barriers of small molecules on Ru, Rh, Ir and NiAl, derived from measurements (three are those of functionals that match molecular beams, one of them RPBE), the mean absolute error was 0.41 eV (46% of the mean size) in rev-vdW-DF2, 0.50 (55%) in r²SCAN+rVV10, 0.35 (39%) in optB88-vdW and 0.16 (18%) in RPBE. On average rev-vdW-DF2 put the 7 from the gas 0.56 eV (77%) too low, the 5 splittings on the surface 0.29 eV (31%) too low and the 3 recombinations 0.28 eV (22%) too high. In rev-vdW-DF2, 29 differences between them of over 0.2 eV (0.87 on average) were 58% off, and 86% had the right sign. So rev-vdW-DF2 missed our pass mark (0.2 eV and 25%, with differences under 50% off and 85% right in sign). RPBE met it. Trends between faces are barely tested. No measured case had a halogen, a precursor or a large ligand, or was on Mo or a silicide.", "In all 26 whole reactions that were checked against tabulated enthalpies (of metal halides, carbonyls and RuO₄), all four methods put the way from the gaseous precursor to the film too far uphill, by a mean 1.6 to 1.9 eV a molecule (47% to 57% of the mean size). Their spread doesn't show this error, and how it's shared among the steps is unknown.", "That check is of clean faces. Among spectators only two values were checked, water's binding among O on Ru and CO's barrier to burning among O on Rh (with 0.44 of a layer, against the measured 0.5), and the mean absolute error was 0.18 eV (20% of the mean size) in rev-vdW-DF2, 0.33 (37%) in r²SCAN+rVV10, 0.18 (21%) in optB88-vdW and 0.27 (30%) in RPBE. These are too few for a pass.", "A lower arrangement may exist. A fragment that is no step's reactant has seldom had such a start.", "It found one for 1 of the 2 that had none.", "In 14 random cases with no spin in the narrower cells, VASP's r²SCAN+rVV10 gave the saddles' heights over their two ends within 0.008 eV of this program's on average (1.0% of their mean size), and 0.04 eV at worst."], "outcome": "The top is a saddle that was converged on DFT's forces, with a negative curvature along its mode. DFT relaxations from its two sides gave the structures before and after it. Those could stop at 0.05 eV/Å, so either may be a shelf and no true minimum.", "top_above_the_reactants_eV": {"clean": {"rev-vdW-DF2": 1.16, "r²SCAN+rVV10": 1.13, "optB88-vdW": 1.22, "RPBE": 1.23}}, "top_above_the_free_molecule_eV": {"clean": {"rev-vdW-DF2": -0.91, "r²SCAN+rVV10": -1.1, "optB88-vdW": -1.14, "RPBE": 2.22}}, "rates": {"about": "By transition-state theory, at kT/h over the highest in free energy of the top and the two sides, with no tunnelling, diffusion or count of equivalent paths. Where two fragments meet, a constant is per site, and is to be multiplied by both coverages. The adsorbate's atoms vibrate harmonically on a rigid slab, with imaginary modes and those under 50 cm⁻¹ raised to that, which understates the entropy of what is loosely bound. They leave out the layer's own vibrations and the entropy of its arrangements. The products apart have no energy here, so no rise to them is counted.", "°C": [200, 300, 400], "from_the_gas": {"about": "Of an ideal gas that is trapped at every collision, and then either leaves or takes this step, on 15 sites a nm². It assumes a free way to where the path begins, which may be a ready hole in the layer, so the real chance may be orders of magnitude lower.", "collisions_per_site_and_s_at_10_Pa": [4400.0, 4000.0, 3700.0], "log10_chance_per_collision_if_the_way_in_is_free": {"rev-vdW-DF2": [-0.1, -0.7, -1.7], "r²SCAN+rVV10": [-1.4, -2.5, -3.3], "optB88-vdW": [0.0, 0.0, 0.0], "RPBE": [-30.8, -26.9, -24.0], "range": [30.8, 26.9, 24.0], "range_without_RPBE": [1.4, 2.5, 3.3]}}}, "in_rev-vdW-DF2": {"apart": {"Ni(iPr-amd)2*": "Ni to 2 Al and 2 Ni; N to 1 Al (×2)", "H*": "H to 1 Al and 1 Ni"}, "along_the_path": {"before": {"eV_against_the_top_on_the_structures_mesh": -0.45, "parting_C8–H9_Å": 1.13, "bonded": "Ni to 2 Al and 1 Ni; N to 1 Al; Ni to a spectator's H (×2)"}, "top": {"eV_against_the_top_on_the_structures_mesh": 0.0, "parting_C8–H9_Å": 1.69, "bonded": "Ni to 2 Al and 1 Ni; H to 1 Ni; N to 1 Al; Ni to a spectator's H (×2)"}, "after": {"eV_against_the_top_on_the_structures_mesh": -0.67, "parting_C8–H9_Å": 3.63, "bonded": "Ni to 2 Al and 1 Ni; H to 1 Al and 1 Ni; N to 1 Al; Ni to a spectator's H (×2)"}}, "at_the_top": {"bonds_to_the_slab_Å": {"Ni1–Al(s)": [2.35, 2.68], "Ni1–Ni(s)": [2.64], "H9–Ni(s)": [1.63], "N34–Al(s)": [1.93]}, "own_bonds_Å": {"C2–C6": 1.51, "Ni1–N7": 2.02, "C6–N7": 1.41, "N7–C8": 1.35, "C8–C10": 1.51, "C8–C14": 1.52, "C6–N18": 1.29, "N18–C19": 1.46, "C19–C21": 1.53, "C19–C25": 1.54, "C29–C33": 1.51, "C33–N34": 1.36, "N34–C35": 1.48, "C35–C37": 1.53, "C35–C41": 1.54, "Ni1–N45": 1.99, "C33–N45": 1.32, "N45–C46": 1.48, "C46–C48": 1.53, "C46–C52": 1.53}, "bader_charge_e": -0.96, "bader_charges_e": {"Ni1": 0.18, "C2": -0.0, "C6": 0.98, "N7": -1.08, "C8": 0.48, "C10": 0.02, "C14": 0.03, "N18": -1.09, "C19": 0.36, "C21": 0.02, "C25": 0.03, "C29": 0.02, "C33": 1.01, "N34": -1.36, "C35": 0.34, "C37": 0.02, "C41": 0.0, "N45": -1.12, "C46": 0.33, "C48": 0.02, "C52": 0.03}, "work_function_eV": {"the_layer_alone": 4.46, "with_it": 3.63}, "wavenumbers_cm-1": "618i 44 51 57 65 71 80 85 95 97 108 113 124 125 133 141 147 159 164 178 181 188 195 198 201 205 217 221 222 231 239 255 261 286 294 302 318 322 339 346 368 379 407 418 421 435 438 485 488 521 535 574 583 600 656 706 754 777 782 793 801 857 866 891 894 896 914 919 923 924 925 933 955 966 987 996 1006 1010 1032 1051 1099 1100 1107 1110 1119 1125 1142 1146 1169 1188 1191 1237 1264 1296 1300 1306 1317 1337 1339 1341 1343 1350 1352 1356 1358 1359 1365 1367 1389 1406 1408 1414 1418 1419 1423 1426 1428 1429 1432 1436 1437 1442 1443 1446 1449 1453 1458 1460 1463 1475 1536 1571 2832 2900 2903 2928 2931 2932 2937 2943 2945 2948 2961 2961 2963 2970 2987 2993 2998 3000 3002 3002 3006 3009 3010 3016 3023 3024 3026 3026 3040 3040 3044 3061 3123", "to_the_nearest_spectators_Å": ["Ni1–H(l) 1.67", "Ni1–H(l) 1.68", "H36–H(l) 1.99"]}}, "notes": ["Ni(iPr-amd)2* is bound differently on the clean face (Ni to 2 Al and 2 Ni; N to 1 Al (×2)), so the two faces' values are of unlike states.", "In RPBE the reactant lies above the free molecule at this structure, so barriers and rates from that state mean little there."], "doubts": ["The barrier to getting through the layer from the gas has no estimate here, and may be what limits this step."], "notes_on_the_results": {"doubts": ["The top, with the layer, moves an atom of the slab by about 0.98 Å, so it doesn't simply lie on the face as that was cut."]}, "run_times": ["a search for a fragment's layers with the learned potential PET-MAD (151 atoms): 2,914 s on 16 vCPUs (AMD EPYC).", "anneals by molecular dynamics, and relaxations with a learned potential, and not DFT (126 atoms): 68 s on one shared H100.", "relaxations with a learned potential, and not DFT (126 atoms): 1 s on one shared H100.", "rev-vdW-DF2 relaxation of a slab in our DFT code, 5 runs (126 atoms): 67 to 193 s each on 16 vCPUs (AMD EPYC, Intel Xeon).", "rev-vdW-DF2 single point on a slab in our DFT code, with a search for lower electronic states, 3 runs (126 atoms): 54 to 509 s each on 16 vCPUs (AMD EPYC).", "a search for a fragment's poses with the learned potential PET-MAD (167 atoms): 935 s on 16 vCPUs (AMD EPYC).", "a search for a step's saddles with the learned potential PET-MAD, 4 runs (167 to 181 atoms): 1,088 to 6,408 s each on 16 vCPUs (AMD EPYC, Intel Xeon).", "a search for a fragment's poses among spectators with the learned potential PET-MAD (181 atoms): 1,063 s on 16 vCPUs (AMD EPYC).", "rev-vdW-DF2 search for a saddle and its ends in our DFT code, with the learned potential PET-MAD choosing the steps, 3 runs (181 atoms): 5,246 to 8,387 s each on 16 vCPUs (Intel Xeon).", "r²SCAN+rVV10 single point on a slab in our DFT code, with a search for lower electronic states, 2 runs (126 to 181 atoms): 301 to 609 s each on 16 vCPUs (AMD EPYC, Intel Xeon).", "optB88-vdW single point on a slab in our DFT code, with a search for lower electronic states, 2 runs (126 to 181 atoms): 104 to 133 s each on 16 vCPUs (AMD EPYC, Intel Xeon).", "RPBE single point on a slab in our DFT code, with a search for lower electronic states, 2 runs (126 to 181 atoms): 63 to 311 s each on 16 vCPUs (AMD EPYC, Intel Xeon).", "rev-vdW-DF2 single point on a slab in our DFT code, with a search for lower electronic states (181 atoms): 309 s on 32 vCPUs (Intel Xeon).", "rev-vdW-DF2 force constants of an adsorbate by finite differences in our DFT code, 9 runs (181 atoms): 2,106 to 5,651 s each on 16 vCPUs (Intel Xeon).", "a run of our DFT code that needed more memory (181 atoms): 687 s on 16 vCPUs (Intel Xeon).", "rev-vdW-DF2 force constants of an adsorbate by finite differences in our DFT code (181 atoms): 1,435 s on 32 vCPUs (Intel Xeon)."]}